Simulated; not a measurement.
{"formula": "Ca3MgMnO6", "space_group": "R-3c", "property": "electronic permittivity and Born charges", "method": {"name": "HSE06 perturbation theory, with the ions held, on the structure from r²SCAN+U (U = 1.7 eV on Mn), in its magnetic order", "program": "dft", "known_error": "In our tests of HSE06 on 15 magnetic insulators, beside four in which it gave no value or didn't finish, the electronic permittivity was typically 6% from the measured one, and no crystal's mean error was much over 10%, except in two compounds of Eu, whose values were 20 and 51% too high."}, "notes": ["The indices and the reflectance, at normal incidence, hold well below the gap and above the vibrations, and the polarisability is by Clausius and Mossotti's relation. A single permittivity is a mean over directions, and the single index and the reflectance follow from the mean electronic permittivity. The principal indices are listed lowest first, and the birefringence is their spread.", "Tensors have x along a and y in the plane of a and b, and a Born tensor is that of the atom at its site's listed position, with a row for each direction of the field.", "The structure's stability wasn't tested in HSE06.", "The remaining notes are on the crystal's structure and ground state.", "In our tests on oxides, the gap in r²SCAN with a U missed measured ones by 0.5 eV on average, and was about as often too wide as too narrow.", "r²SCAN+U can choose the wrong magnetic order, or give one to a crystal that really has none."], "structure": {"cell": {"a": 9.13, "c": 10.518}, "sites": [["Ca", "18e", 0.3632, 0, 0.25], ["Mg", "6a", 0, 0, 0.25], ["Mn", "6b", 0, 0, 0], ["O", "36f", 0.025, 0.1774, 0.3905]], "relaxed_in": "r²SCAN+U (U = 1.7 eV on Mn)", "starting_structure": "a guess, made by putting other elements into another crystal's structure, and relaxing or resizing it with learned potentials"}, "values": {"electronic_permittivity": 3.98, "refractive_index": 1.99, "principal_refractive_indices": [1.983, 1.983, 2.019], "birefringence": 0.037, "reflectance_below_the_gap": 0.11, "electronic_polarisability_Å3_per_formula_unit": 15.1, "electronic_permittivity_tensor": [[3.93, 0, 0], [0, 3.93, 0], [0, 0, 4.08]], "born_charges_e": [{"site": "Ca", "mean": 2.52, "tensor": [[2.57, 0, 0], [0, 2.75, 0.36], [0, 0.32, 2.25]]}, {"site": "Mg", "mean": 1.88, "tensor": [[1.38, 0, 0], [0, 1.38, 0], [0, 0, 2.88]]}, {"site": "Mn", "mean": 3.75, "tensor": [[3.58, 0.04, 0], [-0.04, 3.58, 0], [0, 0, 4.1]]}, {"site": "O", "mean": -2.2, "tensor": [[-1.82, 0.47, -0.28], [0.35, -2.5, 0.66], [-0.36, 0.78, -2.29]]}]}, "ground_state": {"method": "r²SCAN+U", "program": "dft", "energy_above_hull_meV_per_atom": 0, "magnetic_order": "antiferromagnetic"}, "run_times": {"this_property": ["HSE06 single point (22 atoms, 3×3×3 k-mesh, spin-polarised): 33 s on 16 vCPUs (AMD EPYC).", "HSE06 DFPT permittivity and Born charges with their ground state (22 atoms, 3×3×3 k-mesh, further k-points of its own for the field's response, spin-polarised): 2.6 min on 32 vCPUs (AMD EPYC).", "Together these used 93 vCPU-minutes."]}}